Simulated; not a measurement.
{"formula": "YAl3O6", "space_group": "C2/c", "property": "lattice thermal conductivity", "of": {"temperature_K": 600}, "method": {"name": "the phonons' Boltzmann equation with three-phonon, four-phonon and isotope scattering, and wave-like tunnelling between branches, on forces from r²SCAN", "program": "The DFT code, phono3py 4.13 and FourPhonon 1.3, with our own scripts for the force constants", "known_error": "In our test of r²SCAN near 300 K on 44 crystals that are bonded in three dimensions, it lay typically 13% above single crystals' measured values and 50% above polycrystals', and one in ten was off by a factor of 2."}, "notes": ["The crystal is taken as perfectly ordered, and any mixing of its elements on one kind of site, as in a solid solution, would usually lower the conductivity, and greatly if their masses differ widely.", "The conductivity is a mean over directions, for the perfect lattice as it is at 0 K, whether or not that survives to this temperature.", "The force constants were fitted to the forces in 70 randomly displaced supercells, with Born charges found by perturbation theory with r²SCAN.", "The strongest bonds set the cubic forces' share, which says little of a loosely held atom.", "The carriers' medians are weighted by the heat that each mode carries, and that of the free path needn't be the product of the other two. These medians follow whichever modes still carry the heat, so more scattering can raise them.", "Branches are counted from the lowest at each wavevector.", "The phonons' mesh has 350 wavevectors, and a listed mode's share of the heat is that of all its equivalent wavevectors together. The modes nearest Γ also stand for the longer waves that the mesh misses, so their shares, and those of the lowest frequencies, depend on the mesh.", "Tunnelling between branches is in the conductivity, and is left out of the shares of the heat and of the medians.", "The grains' walls are taken to scatter every phonon. The values by axis within one grain have the bulk crystal's tunnelling.", "An element's sites are numbered in the order in which the structure lists them.", "Wavevectors q are in the reciprocal axes of the conventional cell.", "The remaining notes are on the crystal's structure and ground state.", "The gap in r²SCAN is typically 20 to 30% too narrow, by our tests."], "caution": "The crystal's structure or ground state is in some doubt; see the notes after the results.", "structure": {"cell": {"a": 9.83, "b": 8.524, "c": 5.253, "beta": 104.29}, "sites": [["Y", "4e", 0, 0.1819, 0.25], ["Al", "4e", 0, 0.5869, 0.25], ["Al", "8f", 0.2141, 0.1011, 0.7844], ["O", "8f", 0.1015, 0.4113, 0.1199], ["O", "8f", 0.1255, 0.2711, 0.6566], ["O", "8f", 0.1399, -0.0329, 0.5326]], "relaxed_in": "r²SCAN", "starting_structure": "a calculated one from the Alexandria database"}, "values": {"conductivity_W_per_m_K": 4.5, "conductivity_by_axis_W_per_m_K": {"a": 4.2, "b": 4.0, "c": 5.2}, "principal_conductivities_W_per_m_K": [4.0, 4.2, 5.3], "isotopically_pure_conductivity_W_per_m_K": 4.5, "conductivity_in_100_nm_grains_W_per_m_K": 3.8, "conductivity_by_axis_within_one_100_nm_grain_W_per_m_K": {"a": 3.4, "b": 3.3, "c": 4.5}, "frequency_below_which_heat_is_carried_in_100_nm_grains_cm-1": {"50%": 102, "90%": 435}, "percent_of_heat_by_the_lowest_three_branches_in_100_nm_grains": 64, "lattice_thermal_diffusivity_mm2_per_s": 1.3, "isochoric_heat_capacity_MJ_per_m3_K": 3.46, "heat_carriers": {"median_free_path_nm": 14, "median_speed_km_per_s": 4.3, "median_lifetime_ps": 3.0, "percent_of_heat_capacity_that_carries_half_the_heat": 0.62}, "frequency_below_which_heat_is_carried_cm-1": {"50%": 87, "90%": 383}, "percent_of_heat_by_frequency_cm-1": {"0 to 100": 56, "100 to 200": 22, "200 to 300": 8, "300 to 400": 5, "400 to 500": 3, "500 to 600": 2, "over 600": 4}, "percent_of_heat_by_branch": {"1": 23, "2": 29, "3": 19, "4": 2, "5": 1, "6": 1, "7 to 60": 24}, "modes_that_carry_the_most_heat": [{"branch": 3, "at": "q = (1/5, 0, 0)", "equivalent_wavevectors": 2, "frequency_cm-1": 60, "speed_km_per_s": 8.1, "lifetime_ps": 11, "percent_of_heat": 3.5}, {"branch": 2, "at": "q = (1/5, 1/5, 0)", "equivalent_wavevectors": 4, "frequency_cm-1": 47, "speed_km_per_s": 4.3, "lifetime_ps": 18, "percent_of_heat": 3.2}, {"branch": 2, "at": "q = (0, 1/5, 0)", "equivalent_wavevectors": 2, "frequency_cm-1": 42, "speed_km_per_s": 5.2, "lifetime_ps": 18, "percent_of_heat": 2.9}, {"branch": 3, "at": "q = (0, 1/5, 0)", "equivalent_wavevectors": 2, "frequency_cm-1": 63, "speed_km_per_s": 7.8, "lifetime_ps": 7.1, "percent_of_heat": 2.5}, {"branch": 2, "at": "q = (1/5, 0, −1/7)", "equivalent_wavevectors": 2, "frequency_cm-1": 47, "speed_km_per_s": 4.8, "lifetime_ps": 16, "percent_of_heat": 2.3}, {"branch": 2, "at": "q = (1/5, 0, 0)", "equivalent_wavevectors": 2, "frequency_cm-1": 33, "speed_km_per_s": 4.8, "lifetime_ps": 19, "percent_of_heat": 2.1}, {"branch": 1, "at": "q = (0, 0, 1/7)", "equivalent_wavevectors": 2, "frequency_cm-1": 39, "speed_km_per_s": 4.4, "lifetime_ps": 15, "percent_of_heat": 1.9}, {"branch": 1, "at": "q = (1/5, 0, 0)", "equivalent_wavevectors": 2, "frequency_cm-1": 27, "speed_km_per_s": 3.7, "lifetime_ps": 29, "percent_of_heat": 1.9}], "heat_capacity_weighted_anharmonic_linewidth_percent_of_frequency": 3.3, "cubic_forces_at_classical_thermal_displacements_percent_of_harmonic": 18, "four_phonon_percent_of_heat_carrying_phonons_scattering": 7, "tunnelling_percent_of_conductivity": 23}, "ground_state": {"method": "r²SCAN", "program": "dft", "energy_above_hull_meV_per_atom": 42, "magnetic_order": "none"}, "notes_on_the_results": {"notes": ["The direction of the lowest principal value lies along b.", "The conductivity would be 6% higher without four-phonon scattering, and unchanged in the relaxation-time approximation.", "Our own correction for the longest sound waves, which phono3py's mesh samples poorly, gives 12% of the conductivity.", "Tunnelling isn't calculated again for the mean values without four-phonon scattering, with one isotope of each element and in grains, but is held at 1.0 W/(m K).", "By the fitted force constants, the lowest optical mode at Γ is 127 cm⁻¹, with 76% of its kinetic energy on Y, 14% on Al (13% on Al2) and 10% on O; and the lowest mode of the waves that double the cell, at the zone-boundary point q = (1, 0, 0), is 90 cm⁻¹, moving the atoms mostly along c, with 48% of its kinetic energy on Y, 27% on O (14% on O2) and 26% on Al (16% on Al2).", "A separate calculation of its harmonic spectrum, by frozen waves, found no imaginary mode at its own wavevectors.", "The remaining notes are on the crystal's structure and ground state.", "The crystal's relaxation moved far from the starting structure."]}, "run_times": {"this_property": ["Drawing of randomly displaced supercells: 2 s on 4 vCPUs (AMD EPYC).", "r²SCAN single point, 68 runs: from 9 s (60 atoms, 2×2×2 k-mesh) to 29 s (100 atoms, 2×2×2 k-mesh) on 16 vCPUs (AMD EPYC), summing to 16 min.", "r²SCAN single point, 6 runs: from 11 s (60 atoms, 6 k-points) to 13 s (100 atoms, 2 k-points) on 4 vCPUs (AMD EPYC), summing to 72 s.", "r²SCAN DFPT permittivity and Born charges with their ground state (20 atoms, 48 k-points, further k-points of its own for the field's response): 12 s on 16 vCPUs (AMD EPYC).", "phono3py and FourPhonon, phonon Boltzmann transport with three-phonon scattering and randomly sampled four-phonon processes, after a fit of force constants to given forces (20 atoms, 350 three-phonon q-points): 5.5 min on 16 vCPUs (AMD EPYC).", "Together these used 5.9 vCPU-hours."]}}